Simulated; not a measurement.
{"material": "amorphous SiO₂/largely crystalline HfO₂ with an oxide layer of 75% Li and 25% Dy", "family": "dipole layers between amorphous silica and largely crystalline hafnia", "design": {"dopant": "Li", "codopant": "Dy", "share": 25}, "added_cations_1e14_per_cm2": {"Dy": 1.81, "Li": 5.44}, "method": "Learned potentials made this structure. NEP89 quenched the two films, and PET-MAD relaxed them, and then, with every mass set to 25 u, melted the middle of the stack at 5000 K, held it at 3200 K for 4.5 ps, cooled it to 1400 K in 9 ps and then to 100 K, and relaxed it. r²SCAN in our DFT code at 500 eV (PAW, Γ point, dipole correction) then relaxed it for up to 12 steps, towards 0.12 eV/Å. Atoms tagged 0 stayed where the potentials put them, and those tagged 2 moved as one body. The undoped stacks' and crystalline oxides' values were calculated beforehand in our DFT code, with the same PAW files. A threshold shift is the vacuum step of a blank, which is the same stack with a layer of HfO₂, less this stack's. The learned potential is poor for open 4f shells, so it melted Y in place of Dy, and only the DFT relaxation tells the two apart. There Dy is trivalent, with its 4f electrons held in the core, so their levels are left out of the gap.", "check_against_measurements": "This method missed its check: for six elements, differences between mean shifts were 0.32 V off, where 0.25 was allowed and predicting no change gives 0.44. That supports a large change's direction, and not its size. The other quantities are unchecked. Measured with Dy alone, in other stacks: about −0.25 V from a 1 nm cap, of which an unknown share reached the interface (Van Elshocht et al., Journal of Vacuum Science and Technology B 27, 209, 2009). No measured shift was compared for Li.", "limits": "There is no silicon channel, gate metal or fixed charge, and the layer was put at the interface by hand. The potentials have no explicit long-range electrostatics. PET-MAD's energies favour large dipoles more than r²SCAN's do, so it probably exaggerates differences between layers. The slab's free faces can set its gap. The melt's height is fixed by an assumed volume for each oxide, which the added thickness mostly repeats.", "note": "This is one small glass. Its step scatters from glass to glass by 0.6 to 1.2 V, depending on the layer, so only the mean of many is a prediction. A state's shares are as our DFT code divides it among the atoms, and another division would give other shares.", "caution": "Some of these results are doubtful; see the notes after them.", "zero_of_the_shifts": "The blank only adds HfO₂ to HfO₂, which should shift nothing, yet its vacuum step lies 0.26 ± 0.05 V from that of the stack with no layer, for an unknown cause. So the zero of these shifts is unsure by about that much, and those from the blank were mostly more negative than the measured ones.", "threshold_shift_of_all_cells_V": {"mean": -0.707, "standard_error": 0.075, "cells": 128, "mean_from_the_stack_with_no_layer": -0.443}, "r2SCAN": {"vacuum_step_hafnia_less_silica_eV": -0.378, "slab_gap_eV": 4.477, "highest_filled_state_shares": {"Si": 0.01, "O": 0.95, "Hf": 0.04, "Li": 0.0, "Dy": 0.0}, "lowest_empty_state_shares": {"Si": 0.02, "O": 0.47, "Hf": 0.48, "Li": 0.02, "Dy": 0.01}, "threshold_shift_V": -1.228, "largest_force_left_eV_per_angstrom": 0.104, "dopants": {"Dy": {"effective_coordination_number": 4.64, "oxygen_bond_angstrom": 2.21, "share_of_its_oxygens_on_Si": 0.7, "share_of_its_oxygens_on_Hf": 0.3}, "Li": {"effective_coordination_number": 3.12, "oxygen_bond_angstrom": 1.944, "share_of_its_oxygens_on_Si": 0.5, "share_of_its_oxygens_on_Hf": 0.61}}, "Si_O_Si_bridges": 41, "oxygens_on_one_Si": 13, "O_O_bonds": 0}, "structure_from_the_learned_potentials": {"cell_angstrom": [10.5, 10.5, 28.0], "elements": "Si Si O O Si O O Si O Si Si Si O O O O Si Si O O O O Si O O O O O Si O Si O O O O O Si O Si O Si O O O O O O O O O Si O Si Si Si Si O Si O O O O O Si Si O O O O O O Si O Hf O Hf O O O O O O O O O Hf O Hf Hf O O O O O O Hf Hf O Hf Hf O O O O O O Hf Hf O Hf Hf Hf O O Hf O Hf O O Hf O Hf O O Hf Hf O Hf O O O O O O Hf O O O O Hf O Hf O O Li Li O Li Li O Li O Dy Dy O O O Li", "tags": "01100001000110100010110101011010010101101011100000010111000111101101010122212111112121121221121211112112222111212221222222221211222111221122111111111111111111", "positions_angstrom": [[4.136, 7.156, 6.376], [0.166, 10.39, 12.009], [7.758, 2.972, 11.312], [8.192, 3.64, 8.694], [0.783, 10.255, 6.028], [3.46, 0.611, 9.06], [5.888, 6.121, 8.594], [4.182, 6.464, 11.707], [10.328, 5.417, 7.972], [1.398, 2.364, 6.521], [1.23, 7.497, 5.947], [6.93, 7.342, 12.949], [7.653, 7.649, 11.433], [1.045, 3.868, 6.097], [2.757, 2.758, 10.305], [9.166, 0.664, 8.893], [3.33, 0.616, 7.452], [4.938, 7.411, 8.991], [5.526, 6.584, 12.61], [4.761, 0.127, 6.913], [6.107, 1.911, 13.057], [5.896, 3.334, 15.166], [5.347, 4.935, 7.572], [3.412, 0.333, 11.595], [4.253, 4.158, 8.481], [10.255, 1.233, 12.71], [7.31, 9.97, 7.129], [1.084, 6.156, 10.003], [9.157, 8.023, 10.989], [4.71, 5.647, 6.256], [8.734, 3.627, 10.209], [0.608, 2.029, 7.902], [0.932, 1.259, 5.392], [1.036, 0.656, 10.316], [3.703, 7.352, 7.934], [4.059, 5.015, 10.984], [5.804, 9.42, 7.197], [5.323, 2.785, 10.551], [8.64, 6.038, 15.225], [8.168, 1.87, 6.747], [10.479, 1.514, 9.301], [9.794, 10.191, 6.624], [6.705, 0.831, 15.53], [6.579, 0.51, 10.915], [0.756, 4.886, 12.486], [0.265, 6.257, 5.503], [1.03, 7.616, 7.576], [5.348, 8.243, 6.129], [2.071, 10.156, 7.046], [5.714, 8.797, 8.701], [7.937, 3.423, 7.12], [10.109, 2.758, 10.23], [8.584, 0.428, 7.371], [2.735, 1.123, 10.438], [4.098, 3.706, 10.068], [0.159, 5.701, 11.277], [6.418, 3.913, 6.944], [10.377, 4.962, 6.41], [2.784, 7.264, 5.519], [4.455, 7.566, 10.496], [10.175, 7.142, 11.932], [9.24, 5.066, 10.735], [4.24, 1.066, 14.853], [0.256, 6.779, 8.741], [6.415, 1.981, 11.462], [9.381, 9.613, 11.315], [2.973, 2.084, 6.823], [9.566, 7.688, 9.428], [0.846, 8.879, 5.176], [7.788, 6.28, 13.832], [8.918, 4.305, 6.166], [5.707, 1.784, 14.633], [3.62, 0.434, 22.759], [10.24, 7.432, 21.296], [6.106, 2.182, 20.996], [8.679, 5.614, 18.688], [6.104, 5.681, 21.003], [4.74, 7.335, 19.084], [9.916, 9.261, 17.144], [7.602, 3.804, 18.139], [7.221, 9.096, 17.114], [2.984, 8.53, 14.393], [0.855, 9.18, 21.004], [9.363, 4.569, 15.053], [0.853, 5.682, 21.009], [0.591, 7.426, 17.195], [7.413, 7.29, 18.852], [2.327, 2.183, 22.388], [6.005, 0.329, 17.436], [8.869, 3.931, 22.764], [8.83, 2.187, 20.8], [7.616, 0.666, 18.544], [10.042, 0.422, 19.151], [3.582, 2.189, 20.804], [10.28, 2.242, 17.136], [10.24, 3.932, 21.293], [3.637, 2.232, 18.72], [2.497, 3.874, 17.829], [0.937, 4.262, 16.503], [8.985, 2.248, 18.682], [6.105, 9.181, 21.0], [10.07, 5.566, 17.343], [1.612, 0.562, 15.5], [3.581, 9.18, 20.807], [3.618, 3.931, 22.762], [8.827, 5.681, 20.808], [2.326, 5.68, 22.392], [3.208, 9.843, 15.686], [1.561, 6.077, 15.818], [8.629, 9.167, 18.66], [2.326, 9.18, 22.391], [0.72, 0.359, 17.255], [8.869, 0.434, 22.754], [8.867, 7.432, 22.766], [7.575, 9.18, 22.388], [9.914, 7.486, 19.06], [10.243, 0.432, 21.287], [6.428, 3.93, 22.814], [3.578, 5.681, 20.806], [7.577, 2.183, 22.384], [3.617, 7.431, 22.761], [4.993, 0.432, 21.29], [6.43, 0.434, 22.814], [1.178, 3.93, 22.82], [3.512, 5.67, 18.683], [7.575, 5.68, 22.391], [6.861, 8.788, 13.607], [5.96, 4.044, 16.988], [1.18, 0.433, 22.814], [1.177, 7.434, 22.824], [6.427, 7.432, 22.816], [4.758, 9.214, 16.956], [4.821, 0.502, 19.148], [1.953, 9.017, 17.101], [4.989, 3.931, 21.288], [8.829, 9.178, 20.806], [4.798, 4.001, 19.15], [1.92, 6.683, 18.484], [0.855, 2.184, 21.0], [4.99, 7.43, 21.29], [5.095, 2.22, 17.306], [5.962, 7.487, 17.484], [4.859, 5.742, 17.048], [9.905, 3.957, 19.28], [2.981, 9.289, 12.592], [7.473, 9.569, 15.152], [9.745, 7.246, 15.325], [3.346, 9.378, 18.866], [5.018, 10.147, 10.437], [2.296, 0.888, 18.297], [7.368, 9.88, 12.116], [1.343, 3.304, 14.854], [1.311, 7.214, 13.828], [10.234, 3.277, 13.524], [7.479, 5.997, 16.495], [1.118, 9.335, 12.646], [2.83, 6.854, 12.397], [2.549, 1.939, 14.669]]}, "structure_after_r2SCAN": {"cell_angstrom": [10.5, 10.5, 28.0], "elements": "Si Si O O Si O O Si O Si Si Si O O O O Si Si O O O O Si O O O O O Si O Si O O O O O Si O Si O Si O O O O O O O O O Si O Si Si Si Si O Si O O O O O Si Si O O O O O O Si O Hf O Hf O O O O O O O O O Hf O Hf Hf O O O O O O Hf Hf O Hf Hf O O O O O O Hf Hf O Hf Hf Hf O O Hf O Hf O O Hf O Hf O O Hf Hf O Hf O O O O O O Hf O O O O Hf O Hf O O Li Li O Li Li O Li O Dy Dy O O O Li", "tags": "01100001000110100010110101011010010101101011100000010111000111101101010122212111112121121221121211112112222111212221222222221211222111221122111111111111111111", "positions_angstrom": [[4.136, 7.156, 6.376], [0.266, 10.508, 11.96], [7.769, 3.081, 11.263], [8.192, 3.64, 8.694], [0.783, 10.255, 6.028], [3.46, 0.611, 9.06], [5.888, 6.121, 8.594], [4.292, 6.436, 11.75], [10.328, 5.417, 7.972], [1.398, 2.364, 6.521], [1.23, 7.497, 5.947], [7.04, 7.443, 12.945], [7.751, 7.771, 11.437], [1.045, 3.868, 6.097], [2.786, 2.821, 10.285], [9.166, 0.664, 8.893], [3.33, 0.616, 7.452], [4.938, 7.411, 8.991], [5.645, 6.665, 12.619], [4.761, 0.127, 6.913], [6.034, 2.242, 12.94], [6.193, 3.804, 15.002], [5.347, 4.935, 7.572], [3.519, 0.476, 11.576], [4.253, 4.158, 8.481], [10.349, 1.318, 12.717], [7.31, 9.97, 7.129], [1.121, 6.156, 9.98], [9.278, 8.07, 11.008], [4.71, 5.647, 6.256], [8.771, 3.704, 10.191], [0.608, 2.029, 7.902], [0.932, 1.259, 5.392], [1.06, 0.72, 10.326], [3.703, 7.352, 7.934], [4.257, 4.967, 11.044], [5.804, 9.42, 7.197], [5.377, 2.705, 10.353], [8.933, 6.361, 15.1], [8.168, 1.87, 6.747], [10.464, 1.543, 9.297], [9.794, 10.191, 6.624], [7.045, 1.302, 15.325], [6.682, 0.568, 10.995], [0.729, 4.686, 12.349], [0.265, 6.257, 5.503], [1.03, 7.616, 7.576], [5.348, 8.243, 6.129], [2.071, 10.156, 7.046], [5.714, 8.797, 8.701], [7.937, 3.423, 7.12], [10.123, 2.804, 10.193], [8.584, 0.428, 7.371], [2.77, 1.199, 10.42], [4.161, 3.712, 10.058], [0.197, 5.673, 11.257], [6.418, 3.913, 6.944], [10.377, 4.962, 6.41], [2.784, 7.264, 5.519], [4.466, 7.524, 10.504], [10.288, 7.146, 11.927], [9.256, 5.172, 10.63], [4.528, 1.51, 14.943], [0.256, 6.779, 8.741], [6.47, 2.08, 11.399], [9.486, 9.668, 11.327], [2.973, 2.084, 6.823], [9.626, 7.746, 9.434], [0.846, 8.879, 5.176], [7.975, 6.404, 13.762], [8.918, 4.305, 6.166], [5.952, 2.243, 14.547], [3.937, 0.966, 22.553], [10.556, 7.964, 21.089], [6.423, 2.715, 20.789], [8.933, 6.118, 18.517], [6.42, 6.214, 20.796], [5.057, 7.877, 18.884], [10.207, 9.744, 16.926], [7.898, 4.298, 18.005], [7.506, 9.605, 16.932], [3.164, 8.883, 14.263], [1.171, 9.712, 20.797], [9.715, 4.912, 15.034], [1.169, 6.215, 20.802], [0.922, 7.954, 17.126], [7.722, 7.811, 18.646], [2.644, 2.715, 22.181], [6.274, 0.82, 17.228], [9.185, 4.463, 22.558], [9.146, 2.72, 20.594], [7.897, 1.172, 18.34], [10.36, 0.949, 18.925], [3.899, 2.722, 20.597], [10.473, 2.718, 16.84], [10.556, 4.464, 21.086], [3.973, 2.772, 18.527], [2.785, 4.454, 17.771], [1.203, 4.77, 16.486], [9.264, 2.752, 18.48], [6.421, 9.713, 20.794], [10.332, 6.159, 17.206], [1.824, 0.992, 15.209], [3.897, 9.712, 20.6], [3.934, 4.464, 22.556], [9.143, 6.213, 20.601], [2.642, 6.213, 22.186], [3.441, 10.26, 15.498], [1.858, 6.571, 15.801], [8.926, 9.692, 18.457], [2.642, 9.713, 22.184], [0.99, 0.88, 17.013], [9.185, 0.967, 22.548], [9.184, 7.964, 22.559], [7.891, 9.713, 22.182], [10.221, 8.041, 18.904], [10.559, 0.965, 21.081], [6.744, 4.463, 22.607], [3.894, 6.213, 20.599], [7.893, 2.715, 22.178], [3.934, 7.963, 22.554], [5.309, 0.965, 21.083], [6.746, 0.966, 22.607], [1.494, 4.463, 22.613], [3.814, 6.204, 18.494], [7.891, 6.213, 22.184], [6.957, 8.884, 13.624], [6.282, 4.59, 16.812], [1.496, 0.965, 22.607], [1.494, 7.966, 22.617], [6.743, 7.965, 22.61], [5.047, 9.678, 16.729], [5.083, 0.994, 18.93], [2.26, 9.589, 17.007], [5.306, 4.464, 21.082], [9.145, 9.71, 20.599], [5.142, 4.558, 18.936], [2.251, 7.3, 18.417], [1.171, 2.716, 20.794], [5.306, 7.962, 21.083], [5.465, 2.753, 17.16], [6.248, 7.994, 17.284], [5.142, 6.265, 16.843], [10.264, 4.446, 19.033], [3.115, 9.461, 12.49], [7.679, 9.948, 14.982], [9.972, 7.616, 15.064], [3.71, 9.786, 18.668], [5.097, 10.298, 10.47], [2.583, 1.578, 17.918], [7.515, 9.884, 12.06], [1.77, 3.798, 14.905], [1.473, 7.52, 13.784], [10.557, 3.281, 13.806], [7.775, 6.385, 16.375], [1.263, 9.438, 12.505], [2.934, 6.745, 12.471], [2.94, 2.452, 14.745]]}, "notes_on_the_results": {"known_limit": "Where our DFT code holds a lanthanide's 4f shell in the core, it uses pslibrary's PAW files with an added f projector. That projector was set by agreement with VASP, so a repeat in VASP isn't wholly independent. "}, "run_times": ["melt and quench of 2 cells with the learned potential PET-MAD, 64 runs (158 atoms): 2,567 to 4,824 s each on 4 vCPUs (AMD EPYC, Intel Xeon).", "r²SCAN relaxation in our DFT code, 128 runs (158 atoms): 110 to 700 s each on 16 vCPUs (AMD EPYC, Intel Xeon).", "HSE06 single point in our DFT code, 4 runs (158 atoms): 462 to 659 s each on 16 vCPUs (AMD EPYC)."]}